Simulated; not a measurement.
{"material": "amorphous Hf₆₃Zr₂₂Ti₁₅ oxide", "family": "amorphous high-κ oxides", "design": {"base": "Hf", "second": "Zr", "second_percent": 22, "third": "Ti", "third_percent": 15, "fourth": null, "fourth_percent": 0, "nitrogen": 0}, "nominal_atomic_percent": {"Hf": 21.0, "O": 66.67, "Ti": 5.0, "Zr": 7.33}, "method": "One cell of this glass, which learned potentials quenched from the melt and DFT then relaxed. One cell's values scatter about the glass's. Springs kept the hot anions from pairing. So fast a quench leaves more disorder than a real glass has, and the composition may really crystallise or unmix. VASP then calculated the cells in r²SCAN+rVV10 at one k-point, without spin. A cell counts as relaxed if no force is over 0.15 eV/Å. A learned potential proposes how the ions follow a strain or a field, and directions in which it slides are pinned. That can leave one cell's modulus a fifth too high. The moduli are Voigt's averages, an upper bound. Neighbours are counted within 1.32 times the cation's usual distance to its three nearest anions, and their means are over the cations. The mean bond length averages each kind of bond's median. The formation energy is from the elements' crystals and molecules, whose runs had their own cutoff and k-meshes, with no correction. The electrons' responses are plain r²SCAN's. The spectrum is of independent electrons on a finer mesh, with the empty bands raised by HSE06's shift. Tauc's line is fitted where α is 30,000 to 200,000 per cm, and no gap is given where it ends well below the cells' lowest transitions. The index is at 633 nm, from ε∞ in a finite field, with that spectrum's dispersion.", "check_against_measurements": {"summary": "Against measurements on dense films and bulk glasses of oxides and oxynitrides, this method's mean error, and its root-mean-square error in a change, were: density 1% low and 5% (45 cases); Young's modulus 18% low and 21% (29 cases); index 1% high and 3% (34 cases); dielectric constant κ 3% low and 37% (76 cases); Tauc gap 13% low and 23% (31 cases, and 1 with no value). Over amorphous materials of all sorts, they were 1% high and 2% for 50 bond lengths, and 1% high and 13% for 53 coordination numbers. No formation energy or thermal conductivity was compared.", "properties": {"density": {"bar": "met", "least_change_taken_as_resolved": "12%"}, "Young's modulus": {"bar": "missed, with an error in a change of 21% (23% among films), against a bar of 11% and 64% for predicting no change", "least_change_taken_as_resolved": "26%"}, "refractive index": {"bar": "missed, with an error in a change of 4.1% among films, against a bar of 3.5% and 19% for predicting no change", "least_change_taken_as_resolved": "7%"}, "dielectric constant κ": {"bar": "missed, with an error in a change of 37% (45% among films), against a bar of 15% and 90% for predicting no change", "least_change_taken_as_resolved": "57%"}, "Tauc gap": {"bar": "missed, with an error in a change of 23%, against a bar of 9% and 39% for predicting no change", "least_change_taken_as_resolved": "26%"}, "mean bond length": {"bar": "missed, with an error in a change of 2.7% among films, against a bar of 2% and 22% for predicting no change", "least_change_taken_as_resolved": "4%"}, "mean coordination number": {"bar": "missed, with an error in a change of 13% (15% among films), against a bar of 10% and 69% for predicting no change", "least_change_taken_as_resolved": "17%"}}}, "atoms_in_the_cell": {"Hf": 21, "O": 66, "Ti": 5, "Zr": 7}, "density_g_per_cm3": 7.654, "youngs_modulus_gpa": 140.004, "mean_coordination": 6.182, "mean_bond_length_angstrom": 2.081, "formation_energy_ev_per_atom": -3.665, "bulk_modulus_gpa": 132.891, "shear_modulus_gpa": 52.855, "failures": [], "structure_from_the_learned_potential": {"cubic_cell_side_angstrom": 10.734, "positions_angstrom": {"Hf": [[10.327, 10.488, 6.08], [4.693, 4.233, 3.508], [4.739, 7.596, 2.836], [5.859, 4.763, 9.246], [6.765, 5.111, 6.125], [2.785, 1.33, 1.514], [0.084, 6.191, 0.861], [2.641, 3.645, 9.878], [4.931, 0.473, 3.711], [0.075, 1.058, 10.232], [1.659, 9.086, 0.813], [6.456, 8.264, 5.49], [7.385, 1.087, 5.689], [0.114, 5.134, 8.531], [3.52, 4.54, 6.694], [5.79, 1.261, 0.156], [0.094, 3.249, 2.292], [1.892, 6.12, 4.007], [2.06, 2.327, 4.725], [7.639, 10.322, 8.491], [9.672, 8.344, 3.115]], "O": [[5.102, 5.575, 7.376], [6.111, 10.452, 9.75], [6.064, 6.913, 9.4], [9.011, 7.113, 1.608], [8.326, 8.712, 9.509], [3.109, 2.432, 6.523], [5.253, 3.972, 5.399], [4.742, 8.493, 6.442], [3.46, 8.116, 1.174], [2.766, 4.283, 4.679], [1.449, 2.707, 0.638], [1.633, 2.04, 8.924], [9.145, 0.715, 4.618], [4.042, 5.258, 10.235], [5.442, 9.24, 3.838], [8.757, 9.928, 2.308], [6.876, 0.951, 3.708], [4.032, 2.391, 0.169], [6.819, 2.94, 10.037], [8.925, 0.921, 7.139], [3.688, 0.331, 7.946], [5.961, 7.537, 1.231], [6.551, 1.473, 7.781], [0.856, 1.358, 6.105], [5.308, 1.223, 5.609], [7.318, 1.607, 1.393], [6.292, 4.152, 2.439], [3.05, 0.368, 4.663], [9.995, 3.314, 9.053], [1.695, 9.525, 6.252], [2.303, 10.162, 2.455], [2.024, 4.529, 8.039], [0.337, 3.553, 4.428], [8.445, 8.199, 4.655], [4.467, 3.3, 8.405], [0.325, 7.02, 7.645], [10.577, 9.799, 10.709], [7.394, 4.481, 7.968], [3.683, 5.828, 2.802], [7.478, 6.938, 6.683], [7.204, 5.225, 0.075], [8.901, 3.064, 3.171], [0.732, 7.814, 2.156], [9.651, 4.431, 1.06], [9.591, 6.437, 9.762], [1.186, 5.016, 10.308], [0.492, 10.551, 8.317], [8.774, 0.931, 9.578], [7.934, 3.09, 5.981], [3.237, 8.097, 8.894], [4.725, 0.4, 1.677], [2.619, 6.296, 6.042], [7.078, 9.948, 6.502], [9.955, 4.878, 6.638], [5.757, 6.586, 4.401], [2.037, 0.208, 0.039], [3.903, 2.385, 3.231], [1.026, 5.134, 2.404], [1.052, 7.594, 10.327], [9.541, 8.906, 7.111], [8.38, 5.383, 4.741], [1.371, 1.76, 2.954], [0.071, 6.903, 4.536], [0.18, 9.679, 4.21], [2.873, 7.99, 4.052], [9.941, 1.545, 1.347]], "Ti": [[1.91, 0.839, 7.631], [8.602, 0.9, 2.7], [9.322, 3.897, 4.997], [4.697, 1.653, 7.32], [2.022, 9.632, 4.214]], "Zr": [[9.533, 6.946, 6.109], [7.626, 7.174, 0.047], [8.309, 2.641, 8.352], [2.961, 8.08, 6.939], [10.345, 8.445, 9.07], [7.781, 3.647, 1.262], [4.305, 7.261, 10.285]]}}, "structure_relaxed_by_dft": {"cubic_cell_side_angstrom": 10.723, "positions_angstrom": {"Hf": [[10.312, 10.476, 6.067], [4.677, 4.223, 3.505], [4.735, 7.582, 2.832], [5.855, 4.759, 9.239], [6.757, 5.1, 6.119], [2.781, 1.341, 1.511], [0.086, 6.188, 0.866], [2.644, 3.657, 9.872], [4.926, 0.466, 3.705], [0.071, 1.088, 10.209], [1.657, 9.087, 0.81], [6.445, 8.253, 5.482], [7.375, 1.086, 5.677], [0.115, 5.129, 8.526], [3.521, 4.532, 6.685], [5.773, 1.258, 0.152], [0.097, 3.252, 2.29], [1.897, 6.112, 4.006], [2.056, 2.315, 4.729], [7.628, 10.309, 8.482], [9.663, 8.327, 3.118]], "O": [[5.104, 5.568, 7.368], [6.094, 10.432, 9.735], [6.072, 6.905, 9.382], [9.004, 7.098, 1.617], [8.329, 8.708, 9.5], [3.117, 2.422, 6.513], [5.247, 3.961, 5.39], [4.716, 8.475, 6.423], [3.46, 8.121, 1.185], [2.758, 4.272, 4.67], [1.441, 2.712, 0.636], [1.648, 2.04, 8.917], [9.134, 0.72, 4.609], [4.036, 5.269, 10.213], [5.442, 9.222, 3.831], [8.744, 9.91, 2.309], [6.861, 0.951, 3.697], [4.028, 2.409, 0.176], [6.8, 2.935, 10.023], [8.912, 0.914, 7.127], [3.685, 0.318, 7.935], [5.96, 7.526, 1.228], [6.552, 1.472, 7.772], [0.849, 1.36, 6.108], [5.299, 1.216, 5.603], [7.31, 1.59, 1.375], [6.276, 4.121, 2.433], [3.041, 0.362, 4.666], [10.011, 3.268, 9.062], [1.671, 9.521, 6.239], [2.306, 10.17, 2.449], [2.015, 4.515, 8.026], [0.333, 3.556, 4.436], [8.435, 8.196, 4.66], [4.453, 3.303, 8.394], [0.357, 7.005, 7.645], [10.569, 9.796, 10.695], [7.389, 4.472, 7.962], [3.668, 5.822, 2.8], [7.467, 6.926, 6.675], [7.199, 5.216, 0.076], [8.89, 3.055, 3.167], [0.735, 7.811, 2.159], [9.641, 4.427, 1.058], [9.587, 6.43, 9.753], [1.175, 5.01, 10.299], [0.488, 10.543, 8.312], [8.763, 0.922, 9.564], [7.912, 3.091, 5.967], [3.227, 8.114, 8.896], [4.72, 0.407, 1.672], [2.627, 6.288, 6.029], [7.071, 9.932, 6.489], [9.918, 4.871, 6.655], [5.754, 6.564, 4.395], [2.032, 0.222, 0.034], [3.893, 2.367, 3.241], [1.023, 5.129, 2.405], [1.059, 7.584, 10.321], [9.543, 8.891, 7.101], [8.383, 5.383, 4.729], [1.37, 1.771, 2.95], [0.079, 6.904, 4.54], [0.172, 9.677, 4.197], [2.874, 7.987, 4.04], [9.928, 1.545, 1.343]], "Ti": [[1.91, 0.835, 7.629], [8.584, 0.895, 2.689], [9.303, 3.881, 4.977], [4.702, 1.645, 7.315], [2.014, 9.619, 4.198]], "Zr": [[9.519, 6.94, 6.108], [7.631, 7.171, 0.042], [8.307, 2.638, 8.338], [2.933, 8.075, 6.944], [10.348, 8.451, 9.065], [7.771, 3.637, 1.244], [4.319, 7.277, 10.278]]}}, "run_times": ["melt and quench on the learned potential PET-MAD-S 1.6 (with VASP's single points, to correct its pressure), 6 runs (99 to 102 atoms): 5,166 to 8,973 s each on 4 vCPUs (AMD EPYC, Intel Xeon).", "r²SCAN+rVV10 relaxation in VASP, 6 runs (99 to 102 atoms): 295 to 9,834 s each on 16 vCPUs (AMD EPYC, Intel Xeon).", "r²SCAN response to a field in VASP, 4 runs (99 to 102 atoms): 966 to 1,153 s each on 16 vCPUs (Intel Xeon).", "r²SCAN+rVV10 force constants in VASP, 4 runs (99 to 102 atoms): 782 to 1,174 s each on 16 vCPUs (AMD EPYC, Intel Xeon).", "r²SCAN+rVV10 elastic constants in VASP, 6 runs (99 to 102 atoms): 1,197 to 2,695 s each on 16 vCPUs (AMD EPYC, Intel Xeon).", "HSE06 levels in VASP, 4 runs (99 to 102 atoms): 181 to 387 s each on 16 vCPUs (AMD EPYC, Intel Xeon).", "r²SCAN optical spectrum in VASP, 4 runs (99 to 102 atoms): 573 to 1,165 s each on 16 vCPUs (AMD EPYC, Intel Xeon)."]}